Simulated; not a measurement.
{"material": "amorphous SiO₂/largely crystalline HfO₂ with an oxide layer of 75% Ho and 25% Ti", "family": "dipole layers between amorphous silica and largely crystalline hafnia", "design": {"dopant": "Ti", "codopant": "Ho", "share": 75}, "added_cations_1e14_per_cm2": {"Ho": 5.44, "Ti": 1.81}, "method": "Learned potentials made this structure. NEP89 quenched the two films, and PET-MAD relaxed them, and then, with every mass set to 25 u, melted the middle of the stack at 5000 K, held it at 3200 K for 4.5 ps, cooled it to 1400 K in 9 ps and then to 100 K, and relaxed it. r²SCAN in our DFT code at 500 eV (PAW, Γ point, dipole correction) then relaxed it for up to 12 steps, towards 0.12 eV/Å. Atoms tagged 0 stayed where the potentials put them, and those tagged 2 moved as one body. The undoped stacks' and crystalline oxides' values were calculated beforehand in our DFT code, with the same PAW files. A threshold shift is the vacuum step of a blank, which is the same stack with a layer of HfO₂, less this stack's. The learned potential is poor for open 4f shells, so it melted Y in place of Ho, and only the DFT relaxation tells the two apart. There Ho is trivalent, with its 4f electrons held in the core, so their levels are left out of the gap.", "check_against_measurements": "This method missed its check: for six elements, differences between mean shifts were 0.32 V off, where 0.25 was allowed and predicting no change gives 0.44. That supports a large change's direction, and not its size. The other quantities are unchecked. No measured shift was compared for Ho. Measured with Ti alone, in other stacks: about +0.25 V for 1 nm of its oxide (Maeng et al., Applied Physics Letters 96, 082905, 2010).", "limits": "There is no silicon channel, gate metal or fixed charge, and the layer was put at the interface by hand. The potentials have no explicit long-range electrostatics. PET-MAD's energies favour large dipoles more than r²SCAN's do, so it probably exaggerates differences between layers. The slab's free faces can set its gap. The melt's height is fixed by an assumed volume for each oxide, which the added thickness mostly repeats.", "note": "This is one small glass. Its step scatters from glass to glass by 0.6 to 1.2 V, depending on the layer, so only the mean of many is a prediction. A state's shares are as our DFT code divides it among the atoms, and another division would give other shares.", "caution": "Some of these results are doubtful; see the notes after them.", "zero_of_the_shifts": "The blank only adds HfO₂ to HfO₂, which should shift nothing, yet its vacuum step lies 0.26 ± 0.05 V from that of the stack with no layer, for an unknown cause. So the zero of these shifts is unsure by about that much, and those from the blank were mostly more negative than the measured ones. This layer's mean shift is negative from the blank and positive from the stack with no layer, so the calculation doesn't show which way it moves a threshold.", "threshold_shift_of_all_cells_V": {"mean": -0.199, "standard_error": 0.074, "cells": 127, "mean_from_the_stack_with_no_layer": 0.061}, "r2SCAN": {"vacuum_step_hafnia_less_silica_eV": -0.334, "slab_gap_eV": 2.765, "highest_filled_state_shares": {"O": 0.95, "Si": 0.0, "Hf": 0.05, "Ho": 0.0, "Ti": 0.0}, "lowest_empty_state_shares": {"O": 0.19, "Si": 0.0, "Hf": 0.03, "Ho": 0.01, "Ti": 0.77}, "threshold_shift_V": -1.488, "largest_force_left_eV_per_angstrom": 0.112, "dopants": {"Ho": {"effective_coordination_number": 5.55, "oxygen_bond_angstrom": 2.236, "share_of_its_oxygens_on_Si": 0.37, "share_of_its_oxygens_on_Hf": 0.7}, "Ti": {"effective_coordination_number": 4.06, "oxygen_bond_angstrom": 1.844, "share_of_its_oxygens_on_Si": 0.25, "share_of_its_oxygens_on_Hf": 0.5}}, "Si_O_Si_bridges": 43, "oxygens_on_one_Si": 10, "O_O_bonds": 0}, "structure_from_the_learned_potentials": {"cell_angstrom": [10.5, 10.5, 29.0], "elements": "O O Si O O O O O O Si Si Si Si O O Si O Si O O O Si Si O O Si O O Si O O O O Si O Si Si O O Si O O O O O O O O Si O O O Si O O O O Si Si Si Si O Si Si O O O O O Si O O Hf O O Hf O Hf Hf O O O Hf Hf O O Hf O Hf O Hf O O O Hf O Hf O O O O O Hf O O O O O O O O O O O O O O O O Hf O O Hf Hf O O O Hf O O Hf Hf O O O Hf O O Hf Hf O Hf Hf Hf O Ho O O Ho Ti Ti O O O O Ho O O O O O Ho O Ho Ho", "tags": "110010010100100011101110111010101001111001101001011001010110000100111010212121212121211122222212111112212222111211112111111211222211222212212122111111111111111111111", "positions_angstrom": [[5.208, 1.747, 14.363], [4.422, 8.344, 9.823], [0.344, 5.976, 6.127], [9.718, 9.804, 5.315], [4.672, 10.439, 11.322], [4.152, 6.838, 7.814], [7.251, 0.693, 5.2], [7.673, 4.721, 11.796], [0.529, 8.757, 7.434], [7.866, 9.124, 13.534], [0.458, 9.596, 8.806], [3.5, 6.407, 6.387], [3.244, 4.346, 11.852], [6.832, 5.11, 6.677], [0.654, 3.058, 7.858], [5.507, 4.121, 6.545], [6.809, 10.456, 9.696], [9.283, 8.371, 11.033], [7.845, 5.407, 9.097], [6.113, 8.684, 7.819], [2.98, 2.126, 8.688], [4.266, 2.995, 9.239], [8.528, 5.342, 10.573], [4.323, 5.068, 5.93], [0.21, 8.174, 11.786], [1.399, 9.252, 11.501], [1.635, 4.49, 11.875], [5.189, 3.599, 8.053], [1.353, 2.028, 8.853], [5.562, 2.706, 5.673], [3.944, 5.655, 12.48], [8.28, 10.356, 7.403], [7.264, 7.711, 14.055], [6.818, 10.139, 8.086], [4.544, 0.043, 5.283], [0.401, 3.574, 11.339], [3.691, 2.337, 14.203], [5.204, 7.008, 17.003], [9.591, 9.147, 9.634], [5.759, 1.071, 5.836], [3.595, 9.379, 7.434], [5.169, 8.021, 12.372], [5.31, 2.085, 10.042], [9.48, 6.137, 7.056], [7.924, 1.816, 14.348], [8.721, 3.647, 7.407], [3.735, 7.748, 5.425], [1.644, 9.291, 9.88], [0.486, 8.895, 5.8], [1.005, 2.436, 10.361], [8.588, 6.935, 10.926], [1.92, 6.02, 6.604], [4.563, 8.34, 8.238], [6.707, 1.31, 12.095], [1.916, 9.595, 5.355], [3.753, 4.11, 10.311], [0.292, 7.362, 5.23], [4.349, 8.876, 11.315], [5.921, 0.82, 10.767], [8.717, 0.44, 5.931], [3.476, 9.358, 5.805], [0.119, 4.393, 5.648], [10.071, 3.192, 6.642], [6.599, 1.201, 13.723], [9.642, 1.796, 5.93], [0.574, 0.648, 8.43], [2.85, 8.617, 12.004], [10.118, 2.835, 12.53], [3.609, 2.998, 12.728], [8.234, 5.179, 7.544], [8.225, 9.208, 11.961], [5.866, 0.78, 7.433], [6.727, 5.871, 22.274], [9.122, 9.727, 14.334], [4.978, 6.984, 21.983], [3.528, 7.072, 18.344], [6.726, 4.498, 23.746], [4.758, 4.043, 19.521], [1.479, 3.207, 23.374], [6.824, 0.269, 19.968], [3.229, 4.498, 23.745], [5.306, 0.18, 17.587], [8.478, 8.458, 23.37], [5.803, 8.327, 15.504], [1.48, 9.713, 21.787], [8.384, 8.288, 19.505], [8.804, 10.227, 19.473], [0.863, 3.375, 18.379], [3.227, 5.871, 22.271], [3.227, 9.748, 23.746], [10.228, 0.624, 22.27], [10.228, 4.501, 23.747], [3.228, 2.057, 23.8], [6.728, 7.307, 23.799], [1.665, 1.596, 19.371], [1.479, 4.462, 21.79], [1.528, 3.212, 16.391], [10.2, 5.459, 20.123], [2.826, 8.738, 17.47], [10.031, 7.578, 16.279], [1.917, 7.188, 14.254], [8.476, 4.462, 21.791], [8.478, 3.207, 23.373], [10.242, 9.404, 18.21], [10.228, 2.059, 23.798], [3.227, 7.307, 23.796], [4.978, 1.736, 21.983], [10.228, 7.31, 23.798], [6.105, 3.649, 17.594], [0.693, 10.156, 15.682], [8.422, 5.792, 18.122], [8.476, 9.712, 21.786], [1.083, 0.115, 12.204], [10.394, 0.845, 20.115], [2.196, 1.316, 17.431], [3.116, 0.419, 20.09], [8.477, 6.987, 21.982], [3.402, 5.787, 20.191], [6.544, 5.36, 19.998], [8.373, 4.501, 19.618], [3.804, 4.973, 17.933], [5.209, 2.119, 19.424], [9.309, 9.517, 16.432], [6.727, 0.622, 22.273], [1.599, 6.523, 18.579], [2.871, 3.168, 19.918], [10.227, 9.75, 23.739], [1.479, 8.458, 23.37], [4.977, 9.709, 21.789], [1.479, 1.739, 21.983], [6.667, 1.785, 18.097], [1.626, 4.813, 19.651], [4.979, 4.46, 21.788], [6.729, 2.057, 23.799], [6.728, 9.748, 23.745], [4.978, 8.455, 23.372], [1.216, 5.147, 16.171], [8.478, 1.738, 21.982], [3.227, 0.622, 22.274], [2.565, 10.194, 16.183], [1.477, 6.987, 21.981], [4.899, 10.23, 19.486], [10.227, 5.873, 22.274], [4.979, 3.206, 23.372], [7.413, 8.546, 16.67], [10.092, 7.214, 18.481], [9.811, 5.669, 14.087], [9.953, 4.594, 10.491], [0.127, 1.003, 13.881], [0.444, 6.416, 15.154], [3.522, 7.546, 13.676], [0.042, 2.72, 15.301], [3.434, 3.476, 15.368], [6.571, 10.058, 14.039], [3.919, 9.056, 14.882], [8.652, 3.865, 13.902], [6.663, 4.664, 14.46], [4.869, 6.688, 14.613], [2.555, 1.245, 14.599], [4.876, 8.218, 19.352], [8.158, 2.656, 19.159], [6.82, 7.258, 18.55], [8.278, 0.443, 17.588], [6.206, 6.03, 12.849], [5.134, 4.812, 16.037]]}, "structure_after_r2SCAN": {"cell_angstrom": [10.5, 10.5, 29.0], "elements": "O O Si O O O O O O Si Si Si Si O O Si O Si O O O Si Si O O Si O O Si O O O O Si O Si Si O O Si O O O O O O O O Si O O O Si O O O O Si Si Si Si O Si Si O O O O O Si O O Hf O O Hf O Hf Hf O O O Hf Hf O O Hf O Hf O Hf O O O Hf O Hf O O O O O Hf O O O O O O O O O O O O O O O O Hf O O Hf Hf O O O Hf O O Hf Hf O O O Hf O O Hf Hf O Hf Hf Hf O Ho O O Ho Ti Ti O O O O Ho O O O O O Ho O Ho Ho", "tags": "110010010100100011101110111010101001111001101001011001010110000100111010212121212121211122222212111112212222111211112111111211222211222212212122111111111111111111111", "positions_angstrom": [[5.39, 1.749, 14.304], [4.442, 8.384, 9.814], [0.344, 5.976, 6.127], [9.718, 9.804, 5.315], [4.787, 10.428, 11.392], [4.152, 6.838, 7.814], [7.251, 0.693, 5.2], [7.8, 4.689, 11.792], [0.529, 8.757, 7.434], [8.036, 9.11, 13.517], [0.458, 9.596, 8.806], [3.5, 6.407, 6.387], [3.35, 4.329, 11.822], [6.832, 5.11, 6.677], [0.654, 3.058, 7.858], [5.507, 4.121, 6.545], [6.844, 10.455, 9.688], [9.373, 8.352, 11.025], [7.898, 5.39, 9.109], [6.113, 8.684, 7.819], [3.005, 2.09, 8.639], [4.279, 2.958, 9.223], [8.628, 5.328, 10.566], [4.323, 5.068, 5.93], [0.307, 8.166, 11.76], [1.5, 9.242, 11.478], [1.74, 4.471, 11.903], [5.189, 3.599, 8.053], [1.38, 2.02, 8.832], [5.562, 2.706, 5.673], [4.103, 5.613, 12.439], [8.28, 10.356, 7.403], [7.415, 7.687, 13.992], [6.818, 10.139, 8.086], [4.544, 0.043, 5.283], [0.504, 3.578, 11.334], [3.88, 2.334, 14.134], [5.69, 6.86, 16.939], [9.611, 9.129, 9.618], [5.759, 1.071, 5.836], [3.595, 9.379, 7.434], [5.298, 7.965, 12.307], [5.32, 2.06, 10.043], [9.48, 6.137, 7.056], [8.102, 1.805, 14.317], [8.721, 3.647, 7.407], [3.735, 7.748, 5.425], [1.675, 9.288, 9.848], [0.486, 8.895, 5.8], [1.085, 2.442, 10.343], [8.677, 6.919, 10.922], [1.92, 6.02, 6.604], [4.563, 8.34, 8.238], [6.847, 1.329, 12.053], [1.916, 9.595, 5.355], [3.758, 4.093, 10.258], [0.292, 7.362, 5.23], [4.448, 8.87, 11.32], [5.992, 0.828, 10.775], [8.717, 0.44, 5.931], [3.476, 9.358, 5.805], [0.119, 4.393, 5.648], [10.071, 3.192, 6.642], [6.778, 1.191, 13.682], [9.642, 1.796, 5.93], [0.574, 0.648, 8.43], [2.949, 8.605, 11.986], [10.226, 2.824, 12.518], [3.756, 2.972, 12.658], [8.234, 5.179, 7.544], [8.34, 9.216, 11.939], [5.866, 0.78, 7.433], [7.386, 5.875, 22.168], [9.318, 9.694, 14.293], [5.637, 6.988, 21.877], [4.094, 7.104, 18.299], [7.385, 4.502, 23.64], [5.361, 4.048, 19.424], [2.139, 3.211, 23.268], [7.462, 0.305, 19.906], [3.888, 4.502, 23.639], [5.911, 0.219, 17.528], [9.138, 8.461, 23.264], [6.039, 8.296, 15.497], [2.14, 9.716, 21.682], [8.9, 8.276, 19.342], [9.396, 10.211, 19.396], [1.393, 3.347, 18.377], [3.886, 5.875, 22.166], [3.887, 9.752, 23.64], [10.887, 0.628, 22.164], [10.887, 4.504, 23.641], [3.887, 2.061, 23.695], [7.387, 7.311, 23.693], [2.279, 1.589, 19.317], [2.139, 4.466, 21.684], [1.789, 3.141, 16.347], [10.842, 5.48, 20.022], [3.424, 8.737, 17.315], [10.39, 7.526, 16.239], [2.104, 7.143, 14.213], [9.135, 4.466, 21.685], [9.138, 3.211, 23.268], [10.776, 9.384, 18.081], [10.887, 2.063, 23.692], [3.886, 7.31, 23.691], [5.637, 1.74, 21.878], [10.887, 7.314, 23.692], [6.508, 3.673, 17.472], [0.965, 10.098, 15.538], [9.056, 5.766, 18.012], [9.136, 9.716, 21.68], [1.212, 0.115, 12.174], [11.019, 0.818, 20.019], [2.594, 1.259, 17.333], [3.765, 0.425, 19.969], [9.137, 6.99, 21.877], [4.059, 5.82, 20.098], [7.185, 5.35, 19.871], [9.03, 4.502, 19.521], [4.153, 4.936, 17.887], [5.884, 2.153, 19.39], [9.649, 9.442, 16.373], [7.387, 0.625, 22.168], [2.182, 6.604, 18.55], [3.507, 3.164, 19.819], [10.886, 9.754, 23.634], [2.138, 8.461, 23.264], [5.637, 9.713, 21.683], [2.139, 1.742, 21.877], [7.222, 1.827, 17.974], [2.276, 4.829, 19.519], [5.638, 4.464, 21.682], [7.388, 2.061, 23.694], [7.388, 9.752, 23.639], [5.638, 8.459, 23.266], [1.44, 5.079, 16.168], [9.137, 1.742, 21.876], [3.887, 0.625, 22.168], [2.823, 10.159, 16.064], [2.137, 6.991, 21.876], [5.558, 10.225, 19.417], [10.886, 5.876, 22.168], [5.638, 3.21, 23.266], [7.739, 8.518, 16.543], [10.673, 7.215, 18.408], [9.974, 5.621, 14.066], [10.066, 4.606, 10.473], [0.265, 0.988, 13.855], [0.673, 6.312, 15.108], [3.71, 7.52, 13.65], [0.263, 2.647, 15.315], [3.653, 3.476, 15.296], [6.758, 10.057, 14.005], [4.164, 9.06, 14.744], [8.794, 3.858, 13.879], [6.825, 4.636, 14.378], [5.039, 6.666, 14.603], [2.751, 1.242, 14.53], [5.529, 8.231, 19.21], [8.773, 2.713, 18.926], [7.404, 7.163, 18.39], [8.782, 0.406, 17.522], [6.333, 5.996, 12.815], [5.374, 4.757, 15.986]]}, "notes_on_the_results": {"known_limit": "Where our DFT code holds a lanthanide's 4f shell in the core, it uses pslibrary's PAW files with an added f projector. That projector was set by agreement with VASP, so a repeat in VASP isn't wholly independent. "}, "run_times": ["melt and quench of 2 cells with the learned potential PET-MAD, 64 runs (165 atoms): 2,099 to 6,058 s each on 4 vCPUs (AMD EPYC, Intel Xeon).", "r²SCAN relaxation in our DFT code, 128 runs (165 atoms): 140 to 911 s each on 16 vCPUs (AMD EPYC, Intel Xeon).", "HSE06 single point in our DFT code, 4 runs (165 atoms): 481 to 736 s each on 16 vCPUs (AMD EPYC)."]}